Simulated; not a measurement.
{"formula": "Mg2Au2Sn", "space_group": "P4/mbm", "property": "relaxed structure and formation energy", "method": {"name": "r²SCAN", "program": "dft", "known_error": "On alloys and other crystals with few anions or none in our tests, it missed measured formation enthalpies by 0.05 eV per atom and volumes by 1.5% on average. Its competing phases and elements may have used any of our builds. Put on one zero, their energies agreed within 0.13 meV per atom in nine of ten, but about one magnetic run in fifty ended in another state."}, "notes": ["A learned potential took the relaxation's first steps, and DFT finished it. No distortion of lower symmetry was looked for, except any that an order of spins or orbitals brings, so the crystal may be unstable against one.", "The values with spin–orbit coupling rest on a further run, with no atom moved. All the others leave it out.", "The hull is built from a list of measured and predicted phases of these elements, in the same method. Most of those were relaxed by a learned potential and then loosely by DFT, which in a few left the potential's cell as it was.", "In our tests the cohesive energies of 22 transition metals missed by 0.4 eV per atom on average, and a compound carries its elements' errors in proportion.", "The states at the Fermi level are averaged over about 0.1 eV.", "The formation energy is relative to hcp Mg, fcc Au and grey Sn.", "Our list of phases has no other structure of this formula, so none was compared.", "r²SCAN puts grey tin, the reference for Sn, about 0.1 eV per atom too far below white tin, the metal (against the real difference in Mehl et al., arXiv:2010.07168). So a metal's formation energy can be about 0.1 eV too high for each Sn atom, as our fit to measured intermetallics also finds, with a wide scatter. That changes its energy above the hull only where elemental Sn is a competing phase."], "values": {"formation_energy_eV_per_atom": -0.438, "energy_above_hull_meV_per_atom": 90, "cohesive_energy_eV_per_atom": 3.14, "band_gap_eV": 0.0, "states_at_fermi_level_per_eV_per_atom": 0.27, "unenhanced_sommerfeld_coefficient_mJ_per_K2_per_mol_of_atoms": 0.63, "density_g_per_cm3": 9.56, "volume_Å3_per_atom": 19.5, "magnetic_order": "none", "formation_energy_with_spin_orbit_eV_per_atom": -0.445, "band_gap_with_spin_orbit_eV": 0.0, "states_at_fermi_level_with_spin_orbit_per_eV_per_atom": 0.28, "dimensions_of_bonding": 3, "is_polar": false, "nearest_neighbours_Å": {"Mg–Au": 2.77, "Au–Sn": 3.01}, "neighbours": {"Mg": "6 Au (2 at 2.77 and 4 at 2.81 Å), 2 Mg at 3.25 Å and 4 Sn at 3.34 Å", "Au": "6 Mg (2 at 2.77 and 4 at 2.81 Å), 3 Au (1 at 2.98 and 2 at 3.25 Å) and 2 Sn at 3.01 Å", "Sn": "4 Au at 3.01 Å, 2 Sn at 3.25 Å and 8 Mg at 3.34 Å"}, "lowest_mixture_of_other_formulas": [{"formula": "MgAuSn", "space_group": "F-43m", "share_of_atoms": 0.6, "formation_energy_eV_per_atom": -0.473, "structure_is_from": "the Materials Project"}, {"formula": "MgAu", "space_group": "Pm-3m", "share_of_atoms": 0.4, "formation_energy_eV_per_atom": -0.61, "structure_is_from": "the Materials Project"}], "energy_above_that_mixture_meV_per_atom": 90}, "structure": {"cell": {"a": 7.747, "c": 3.249}, "sites": [["Mg", "4g", 0.1594, 0.6594, 0], ["Au", "4h", 0.3641, 0.8641, 0.5], ["Sn", "2b", 0, 0, 0.5]], "relaxed_in": "r²SCAN", "before_relaxation": {"source": "a calculated one from the Alexandria database", "space_group": "P4/mbm", "cell": {"a": 7.564, "c": 3.549}, "sites": [["Mg", "4g", 0.159, 0.659, 0], ["Au", "4h", 0.3629, 0.8629, 0.5], ["Sn", "2b", 0, 0, 0.5]]}}, "notes_on_the_results": {"notes": ["No lower state came from starting with parallel spins."]}, "run_times": {"relaxation_and_ground_state": ["The learned potential PET-MAD, first guess at the structure, which DFT may not use (10 atoms): 11 s on 4 vCPUs (AMD EPYC).", "r²SCAN single point, 5 runs (10 atoms): from 14 s (192 k-points, spin-polarised, light settings) to 32 s (450 k-points) on 4 vCPUs (Intel Xeon), summing to 1.8 min.", "r²SCAN relaxation (10 atoms, 192 k-points, 11 steps): 67 s on 4 vCPUs (Intel Xeon).", "r²SCAN relaxation (10 atoms, 450 k-points, 4 steps): 12 s on 16 vCPUs (Intel Xeon).", "r²SCAN single point with band energies (10 atoms, 216 k-points, bands at 138 k-points): 15 s on 16 vCPUs (Intel Xeon).", "r²SCAN single point with density of states (10 atoms, 108 k-points, 864-point k-mesh for the density of states): 20 s on 4 vCPUs (Intel Xeon).", "r²SCAN+SOC single point with density of states (10 atoms, 108 k-points, 864-point k-mesh for the density of states): 15 s on 16 vCPUs (AMD EPYC).", "Together these used 25 vCPU-minutes."]}}